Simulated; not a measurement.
{"formula": "MgO", "space_group": "Fm-3m", "property": "relaxed structure and ground state", "method": {"name": "PBE", "program": "VASP 6.6.1", "in_general": "The crystal is relaxed with density functional theory in VASP, a plane-wave PAW code, using PBE, a GGA functional, with spin. DFT starts from a learned potential's guess (PET-MAD or PET-OMat) where that lies near the starting structure, and from the starting structure too where the guess goes far. A few collinear magnetic orders are tried wherever a moment survives, and the relaxation keeps the starting symmetry unless such an order lowers it. All this is at 0 K, for perfectly ordered crystals, without zero-point energy, spin–orbit coupling, a Hubbard U or long-range dispersion forces. VASP gives the energies, forces and stresses, and our own optimiser moves the atoms and the cell, with the stress corrected for the finite cutoff."}, "values": {"volume_Å3_per_atom": 9.62, "density_g_per_cm3": 3.48, "formation_energy_eV_per_atom": -2.682, "band_gap_eV": 4.45, "least_direct_gap_eV": 4.45, "magnetic_order": "none"}, "structure": {"cell": {"a": 4.254}, "sites": [["Mg", "4a", 0, 0, 0], ["O", "4b", 0.5, 0.5, 0.5]], "relaxed_in": "PBE", "starting_structure": "a measured one from the Crystallography Open Database", "before_relaxation": {"space_group": "Fm-3m", "cell": {"a": 4.212}, "sites": [["Mg", "4a", 0, 0, 0], ["O", "4b", 0.5, 0.5, 0.5]]}}, "measured": ["Measured at 298 K: a = 4.212 Å (Fiquet et al., Physics and Chemistry of Minerals, 1999; COD 9006768). The relaxed volume is 3.0% larger."], "notes_on_the_results": {"notes": ["Relaxed MgO: space group Fm-3m, 2 atoms in the primitive cell, 9.62 Å³ per atom, 3.48 g/cm³", "Neighbours: Mg has 6 O at 2.13 Å [MgO₆ octahedron]. O has 6 Mg at 2.13 Å. The shortest Mg–Mg distance is 3.01 Å.", "Formation energy: −2.682 eV per atom, from hcp Mg (space group P6_3/mmc) and O₂ molecules.", "Magnetism: no moments survive from a start with parallel spins.", "Band gap (PBE): 4.45 eV, direct, at Γ."]}, "run_times": {"this_calculation": ["VASP, PBE single point, 2 runs (2 atoms): 6 s (10×10×10 k-mesh) and 7 s (6×6×6 k-mesh, spin-polarised, light settings) on 16 vCPUs (AMD EPYC).", "The learned potential PET-OMat, finite-difference Hessian to precondition DFT's relaxation (2 atoms): 10 s on 4 vCPUs (AMD EPYC).", "VASP, PBE relaxation (2 atoms, 6×6×6 k-mesh, 2 steps): 8 s on 16 vCPUs (AMD EPYC).", "VASP, PBE single point with band energies (2 atoms, 432 k-points, bands at 110 k-points): 8 s on 16 vCPUs (AMD EPYC).", "Together these used 8.4 vCPU-minutes."]}}